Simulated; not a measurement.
{"property": "adsorption energy", "adsorbate": "SiH(NMe2)3", "adsorbate_name": "tris(dimethylamino)silane", "adsorbate_formula": "C6H19N3Si", "surface": "a free sheet of graphene", "series": ["Adsorption of the dimethylaminosilanes on a free sheet of graphene, changing the number of amino groups", "Adsorption of SiH(NMe2)3 on layered materials, changing the material"], "definition": "The energy of the slab with one adsorbate, less those of the relaxed clean slab and the free adsorbate, so that a negative one means binding. It has no zero-point, thermal or spin–orbit term.", "method": "Plane-wave PAW DFT, with a dipole correction and Gaussian smearing of 0.2 eV, extrapolated to none. r²SCAN+rVV10 relaxed the slabs at a cutoff of 570 eV with a shifted 3×3 mesh. rev-vdW-DF2 and RPBE-D3 are self-consistent single points on those structures, at 510 eV. D3 is the dftd3 library's, with zero damping for RPBE. The free adsorbate is in a box, at Γ with 0.01 eV of smearing, relaxed from a conformer that the learned potential OrbMol chose. The DFT code's cutoffs are the middle of a smooth edge, and its single points have its search for lower electronic states. The slab's runs have no spin.", "slab": "The sheet has the bulk crystal's lattice, and one atom is held so that it can't drift. Its cell has 50 C, and one adsorbate on one side, which is 0.77 per nm².", "search": "The learned potential PET-MAD with D3 and another learned potential proposed poses from 240 starts and 48 further moves. DFT took a few steps in 10 trials, and went on to relax 4. The search was for the whole molecule, and didn't look for its reactions, whose products may lie much lower. Starts were put in contact, so a barrier may lie between the gas and a structure here.", "known_errors": "Against 9 measured energies of hydrocarbons, N₂ and CO on graphite or graphene, r²SCAN+rVV10 passed our check. It missed them by 0.01 eV on average (3% of their mean), and changes between like cases by 0.02 eV (7%). The other methods' errors in the energies were 6% in rev-vdW-DF2 and 6% in RPBE-D3. None of those adsorbates had Si, so this case counts as unchecked. In 76 adsorptions of molecules on silicon and, less often, its oxide and nitride, mostly weak ones, the mean differences from our values corrected to CCSD(T) were 8% (0.05 eV) for r²SCAN+rVV10, 10% for rev-vdW-DF2, 12% for ωB97M-V, 15% for RPBE-D3 and 17% for HSE06-D3. In 70 random cases, two searches that were at least as thorough as this one differed by over 0.05 eV in five (by up to 1.2 eV, or about 50%), and in a sixth only one of them found a minimum with the molecule whole. So a lower structure is missed in a few per cent or more. In 25 cases, 1.3 to 2 times the area moved the energy by 0.02 eV on average (1%), and 0.19 at most. In 27 cases on nine crystalline faces, a slab half as thick again moved it by 0.01 eV on average (1%) and 0.08 at most, but on rutile TiO₂(110) the thickness moved it by up to 0.3 eV (12%).", "adsorption_energy_eV": {"r²SCAN+rVV10": -0.57, "rev-vdW-DF2": -0.54, "RPBE-D3": -0.57}, "agreement": "The 3 functionals agree on the sign. They span 0.03 eV, or 5% of r²SCAN+rVV10's value.", "log10_of_the_desorption_rate_per_s": {"about": "Only an estimate, which takes the binding energy for the barrier. Its prefactor of 1e16 per second is assumed, and could be off by two or three powers of ten. Each 0.1 eV of error in the energy is about another, and r²SCAN+rVV10 mostly binds too strongly, so the true rate is probably higher, and may lie outside the range. A reaction may come first.", "150 °C": {"r²SCAN+rVV10": 9, "range_over_the_functionals": [9, 10]}, "300 °C": {"r²SCAN+rVV10": 11, "range_over_the_functionals": [11, 11]}}, "in_r²SCAN+rVV10": {"geometry": {"about": "A bond here is a distance within 0.4 Å of the sum of two covalent radii, or 0.3 Å with H.", "binding": "No atom of it is within bonding distance of the surface, and it has no ordinary hydrogen bond.", "pair_that_comes_nearest_to_a_bond_ang": {"adsorbate H to surface C": 2.79}, "height_of_its_lowest_C_over_the_outermost_C_ang": 3.25, "largest_move_in_the_slab_but_for_H_ang": {"C": 0.03}, "shortest_distance_to_its_periodic_images_ang": 5.77}, "parts_of_the_energy_eV": {"straining_the_slab": 0.0, "straining_the_adsorbate": 0.01, "between_its_periodic_images_without_the_slab": -0.01, "joining_the_two_in_those_shapes": -0.57}, "rVV10's_term_within_the_whole_eV": -0.41, "bader_charges_e": {"net_on_the_adsorbate's_atoms": 0.0}, "dipole_of_the_free_adsorbate_debye": 0.69, "work_function_clean_and_covered_eV": [4.27, 4.41], "structure": {"about": "In Å, from the slab's nearest atom, with z along the outward normal.", "cell_ang": [[12.274, 0.0, 0.0], [-6.137, 10.629, 0.0], [0.0, 0.0, 21.0]], "adsorbate": ["Si -1.88 -1.21 4.88", "H -1.57 -1.23 6.33", "C -2.14 1.52 5.41", "N -2.50 0.37 4.61", "C -3.11 0.72 3.35", "H -1.41 2.17 4.90", "H -1.71 1.20 6.36", "H -3.02 2.14 5.63", "H -3.39 -0.19 2.80", "H -2.43 1.30 2.70", "H -4.02 1.32 3.49", "C -4.04 -2.76 5.53", "N -2.99 -2.48 4.57", "C -3.23 -3.06 3.27", "H -3.81 -2.33 6.50", "H -4.16 -3.85 5.66", "H -5.01 -2.36 5.20", "H -3.26 -4.16 3.33", "H -2.44 -2.78 2.58", "H -4.19 -2.73 2.85", "C 0.39 -0.41 3.54", "N -0.54 -1.49 3.84", "C 0.11 -2.79 3.79", "H -0.14 0.54 3.48", "H 0.88 -0.59 2.58", "H 1.18 -0.32 4.30", "H 0.96 -2.86 4.48", "H -0.60 -3.58 4.05", "H 0.49 -2.99 2.78"], "nearest_atoms_of_the_slab": ["C 0.00 0.00 0.00", "C 0.00 -1.42 0.00", "C 1.23 0.71 0.02", "C 1.23 -3.54 0.02", "C -1.23 -2.13 -0.01", "C -2.46 -1.42 -0.02", "C -1.23 -3.54 0.00", "C -3.68 -2.13 -0.02", "C -3.68 0.71 0.00", "C -2.46 -4.25 0.00", "C -2.45 0.00 -0.01", "C -3.68 -3.54 -0.01", "C 1.23 -2.13 0.02", "C -1.23 0.71 0.00", "C -1.23 2.12 0.02", "C 2.45 0.00 0.03", "C -3.68 2.13 0.02", "C 0.00 -4.25 0.02", "C -2.46 2.83 0.02", "C 2.45 -1.42 0.03", "C -4.91 0.00 0.01", "C -4.91 -1.42 0.00", "C -4.91 -4.25 0.01", "C -6.14 -2.13 0.02", "C -6.14 -3.54 0.02", "C 2.45 -4.25 0.03", "C -2.46 -5.67 0.02", "C 1.23 2.13 0.02"]}}, "orbital_levels_from_the_vacuum_eV": {"about": "An empty level within 1.2 eV of the vacuum is left out.", "r²SCAN+rVV10": {"free_adsorbate": {"highest_filled": -4.91}}}, "runs_below": "They are those on the slab with its adsorbate, and any that ran out of memory. The references' had like inputs, and are left out with their warnings. The first steps were stopped after six on purpose, which the DFT code can call a failure.", "run_times": ["relaxations with a learned potential, and not DFT (79 atoms): 51 s on one shared H100.", "search for poses with the learned potential PET-MAD-S 1.6.0 and D3 (79 atoms): 1,487 s on 16 vCPUs (AMD EPYC).", "r²SCAN+rVV10 first steps from several poses in the DFT code, 3 runs (79 atoms): 366 to 870 s each on 8 vCPUs (AMD EPYC, Intel Xeon).", "r²SCAN+rVV10 relaxation, 3 runs (79 atoms): 125 to 392 s each on 8 vCPUs (AMD EPYC, Intel Xeon).", "r²SCAN+rVV10 single point, 2 runs (79 atoms): 42 to 262 s each on 8 vCPUs (AMD EPYC, Intel Xeon).", "rev-vdW-DF2 and RPBE single points (79 atoms): 54 s on 8 vCPUs (AMD EPYC)."]}